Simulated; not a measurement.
{"fragment": "CH3CHCH2N(CH3)CH3", "formula": "C5H12N", "face": "NiSi(111)", "about": "Part of a network of reactions for the thermal atomic layer deposition of NiSi on itself. The slab was cut from the crystal at rev-vdW-DF2's lattice (a = 5.156, b = 3.364, c = 5.600 Å), and is 8.2 Å thick, with its lowest 57% of atoms held and Ni and Si outermost. In rev-vdW-DF2 it had the lowest surface energy, by only 1 to 3%, of 39 endings of 9 low-index faces that aren't polar, each in its smallest cell, at chemical potentials midway between those of the film's equilibria with its two neighbouring solids. In rev-vdW-DF2's tests of this slab with Cl, CO and an adatom, a finer k-mesh than the energies' moved an energy of adsorption by up to 0.01 eV (0.8%), a wider cell (where the site was the same) by 0.009 eV (0.7%), and more held layers by 0.03 eV (2.3%), where the percentages are of those energies' mean size.", "method": "Plane-wave PAW DFT. rev-vdW-DF2 made the structures and vibrations, from starts that learned potentials proposed, and r²SCAN+rVV10, optB88-vdW and RPBE are single points on those structures. optB88-vdW is close kin to rev-vdW-DF2, so their agreement shows little, and RPBE has no dispersion, so it binds large fragments too weakly. A star marks what is adsorbed. Each fragment is alone in its cell on a clean face, where a film that grows is crowded and rough. Energies are electronic, with no zero-point energy unless they say so. The slab is Ni42Si48, with its lowest 51 atoms held, in a cell of 1.16 nm² by 25 Å, with a dipole correction. Its k-mesh is 2×2 shifted for structures and 3×3 shifted for energies, which are extrapolated from a Gaussian smearing of 0.2 eV. Each energy had a search for lower electronic states. rev-vdW-DF2's also tested for a magnet, and the other methods have spin only where it found one. Free molecules and solids were relaxed in rev-vdW-DF2 too, in cells and meshes of their own, and each method has one cutoff for them and the slab. Atoms count as bonded within 1.22 times the sum of their covalent radii plus 0.1 Å, and hollows of different stacking aren't told apart. Wavenumbers are with the slab held still, so by the reduced mass the stretch of a bond to one of its atoms is too low, by up to about half where that atom is much the lighter.", "search": "The learned potential PET-MAD relaxed 112 starts, which were made by docking it at random sites. It then tried 96 changes to the lowest. Another learned potential relaxed 144 more starts. DFT relaxed 5 of the proposed structures.", "known_errors": ["Against 9 binding energies of H, O and small molecules on Ru, Rh and Ir, derived from measurements, the mean absolute error was 0.33 eV (29% of the mean size) in rev-vdW-DF2, 0.49 (43%) in r²SCAN+rVV10, 0.33 (29%) in optB88-vdW and 0.29 (25%) in RPBE. In rev-vdW-DF2, all of them were too strong. RPBE's error is mostly that of NH₃ and two alkanes, which it binds too weakly or not at all. In rev-vdW-DF2, 7 differences between them of over 0.2 eV (0.61 on average) were 25% off, and 100% had the right sign. So rev-vdW-DF2 missed our pass mark (0.2 eV and 25%, with differences under 50% off and 85% right in sign). Trends between faces are barely tested. No measured case had a halogen, a precursor or a large ligand, or was on Mo or a compound.", "A random 75 early fragments were searched again, about three times as hard and from another seed. In rev-vdW-DF2 that found a state over 0.1 eV lower (3% of a mean formation energy) in 6 of them, by at most 0.8 eV. The larger ones among them had had about 50 to 65 starts on PET-MAD, where later ones have 112."], "first_starts_that_became_something_else_on_PET-MAD": {"CH3CHCH2* + N(CH3)2*": 10, "CH3CHCHN(CH3)CH3* + H*": 2}, "formation_energy_eV": {"reaction": "5 CH4(g) + NH3(g) → CH3CHCH2N(CH3)CH3* + 5.5 H2(g)", "rev-vdW-DF2": 2.48, "r²SCAN+rVV10": 2.8, "optB88-vdW": 2.4, "RPBE": 4.72, "range": "2.32 eV, 75% of their mean size (0.40 eV without RPBE)", "signs": "agree"}, "in_rev-vdW-DF2": {"bonded": "C to 1 Si; N to 1 Ni", "bonds_to_the_slab_Å": {"C5–Si(s)": [1.93], "N10–Ni(s)": [2.22]}, "own_bonds_Å": {"C1–C5": 1.53, "C5–C7": 1.52, "C7–N10": 1.49, "N10–C11": 1.48, "N10–C15": 1.48}, "bader_charge_e": -0.54, "bader_charges_e": {"C1": 0.02, "C5": -0.59, "C7": 0.3, "N10": -0.92, "C11": 0.29, "C15": 0.29}, "work_function_eV": {"clean": 4.92, "with_it": 3.93}, "d_band_centre_of_the_bonded_atoms_when_clean_eV": -2.02, "largest_move_of_a_slab_atom_Å": 0.21, "poses_and_their_eV_above_it_on_the_structures_mesh": [["C to 1 Si; N to 1 Ni", 0.0], ["C to 1 Si; N to 1 Si", 0.02], ["C to 1 Si; N to 1 Si", 0.09], ["C to 1 Si; N to 1 Si", 0.12]], "structure_Å": "C1 0.00 0.00 2.60; H2 -0.82 0.56 2.12; H3 -0.26 -0.11 3.67; H4 0.92 0.61 2.53; C5 0.19 -1.37 1.94; H6 -0.75 -1.94 2.05; C7 1.33 -2.13 2.61; H8 2.28 -1.62 2.40; H9 1.20 -2.14 3.72; N10 1.46 -3.54 2.14; C11 2.79 -4.04 2.57; H12 3.58 -3.47 2.06; H13 2.90 -3.92 3.67; H14 2.89 -5.10 2.32; C15 0.43 -4.39 2.79; H16 0.57 -4.38 3.89; H17 -0.57 -4.02 2.55; H18 0.52 -5.42 2.41; Si(s) 0.57 -1.33 0.06; Ni(s) 1.28 -3.63 -0.07"}, "run_times": ["a search for a fragment's poses with the learned potential PET-MAD (108 atoms): 604 s on 16 vCPUs (AMD EPYC).", "relaxations with a learned potential, and not DFT (108 atoms): 15 s on one shared H100.", "rev-vdW-DF2 relaxation of a slab, 6 runs (90 to 108 atoms): 40 to 243 s each on 16 vCPUs (AMD EPYC).", "rev-vdW-DF2 single point on a slab, with a search for lower electronic states, 4 runs (90 to 108 atoms): 27 to 348 s each on 16 vCPUs (AMD EPYC, Intel Xeon).", "r²SCAN+rVV10 single point on a slab, with a search for lower electronic states, 2 runs (90 to 108 atoms): 126 to 170 s each on 16 vCPUs (AMD EPYC).", "optB88-vdW single point on a slab, with a search for lower electronic states, 2 runs (90 to 108 atoms): 44 to 78 s each on 16 vCPUs (AMD EPYC, Intel Xeon).", "RPBE single point on a slab, with a search for lower electronic states, 2 runs (90 to 108 atoms): 29 to 60 s each on 16 vCPUs (AMD EPYC, Intel Xeon).", "rev-vdW-DF2 force constants of an adsorbate by finite differences in the DFT code, 3 runs (108 atoms): 584 to 855 s each on 16 vCPUs (AMD EPYC, Intel Xeon)."]}